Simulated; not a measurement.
{"series": "Br on Sb's site in different crystals", "what_changes": "the host, in order of its band gap", "about": "These values are gathered from the members' own records, and the series may have further members that aren't given here. A pair of members is compared in the methods that have both. The methods disagree on it if two put it in opposite orders, each by more than any stated margin, and it's otherwise too close to tell if one is within that margin. Signs are counted likewise. A percentage is null where the mean size is within the margin. Agreement between methods doesn't show that they're right.", "quantities": [{"quantity": "the donor level, at which it stops being positive, in eV below the conduction-band bottom", "methods_and_checks": ["Each member is one guest atom in a supercell at one k-point, corrected for the cell's size, and usually by a larger cell in r²SCAN, which in narrow gaps has four. With VASP its structures were searched for in PBEsol and relaxed in r²SCAN, with rVV10 where that is named. The hybrids HSE06 and DD-RSH-CAM, in our DFT code, start mainly from those and from each other's, and r²SCAN's levels are set against HSE06's band edges, so the three aren't independent. Spin–orbit coupling is left out. Where an element has several sites, members may be on different ones. A value that isn't settled is left out, and the members' own records have further doubts. On 104 measured levels r²SCAN was 14% of the gap off on average, which passed our mark. It missed on 3d metals on a site and in Ge. On 105 measured levels HSE06 was 13% of the gap off on average, which passed our mark. It missed on 3d metals on a site, on interstitials and in Ge. On 98 measured levels DD-RSH-CAM was 16% of the gap off on average, which passed our mark. It missed on 3d metals on a site, on interstitials, in Ge, on single acceptors, on interstitial hydrogen and on 3d metals. The tests of the method as it's run here weren't blind: the calculation, and our rules for which values count, were refined after results on those cases had been seen, though nothing was fitted to them. In earlier blind tests against measurement, all three passed our mark on hydrogen and missed it on single donors, and r²SCAN passed it on 3d metals and missed it on single acceptors. A level in the gap is never negative, so the tally of signs says nothing here."], "members": [{"member": "InSb (F-43m)", "note": "A hydrogen-like model gives it in each method.", "r²SCAN+rVV10": 0.0, "HSE06": 0.0, "DD-RSH-CAM": 0.0}, {"member": "GaAlSb2 (P-4m2)", "note": "It is (+2/0) in DD-RSH-CAM.", "r²SCAN+rVV10": 0.25, "HSE06": 0.26, "DD-RSH-CAM": 0.4}, {"member": "Al2SbAs (P-4m2)", "note": "It is (+2/0) in each method.", "r²SCAN+rVV10": 0.52, "HSE06": 0.52, "DD-RSH-CAM": 0.59}, {"member": "Al4Sb3As (P-43m)", "note": "It is (+2/0) in each method.", "r²SCAN+rVV10": 0.52, "HSE06": 0.52, "DD-RSH-CAM": 0.56}, {"member": "Al8SbAs7 (F-43m)", "note": "It is (+2/0) in r²SCAN and HSE06. A spread carrier makes it less sure in DD-RSH-CAM.", "r²SCAN": 0.29, "HSE06": 0.3, "DD-RSH-CAM": 0.35}, {"member": "AlSb (F-43m)", "note": "It is (+2/0) in each method.", "r²SCAN+rVV10": 0.83, "HSE06": 0.84, "DD-RSH-CAM": 0.88}], "agreement": {"margin": 0.05, "all methods": {"on_each_member's_sign": {"agree": 5, "disagree": 0, "too_close_to_tell": 1}, "on_each_pair's_order": {"agree": 13, "disagree": 0, "too_close_to_tell": 2}}, "DD-RSH-CAM against HSE06": {"on_each_member's_sign": {"agree": 5, "disagree": 0, "too_close_to_tell": 1}, "on_each_pair's_order": {"agree": 13, "disagree": 0, "too_close_to_tell": 2}, "mean_difference": 0.0567, "mean_absolute_difference_as_percent_of_the_mean_size": 13.9, "mean_absolute_difference_in_changes_between_members_as_percent_of_their_mean_size": 15.4}, "r²SCAN+rVV10 against HSE06": {"on_each_member's_sign": {"agree": 4, "disagree": 0, "too_close_to_tell": 1}, "on_each_pair's_order": {"agree": 9, "disagree": 0, "too_close_to_tell": 1}, "mean_difference": -0.004, "mean_absolute_difference_as_percent_of_the_mean_size": 0.9, "mean_absolute_difference_in_changes_between_members_as_percent_of_their_mean_size": 1.5}}}, {"quantity": "formation energy from the elements at 0 K, with the Fermi level in mid-gap, in eV", "methods_and_checks": ["The guest comes from its element at 0 K, and any atom that it replaces returns to its own, so no compound limits their chemical potentials. The Fermi level is in the middle of HSE06's gap, and each method has its own lowest charge there. The elements have r²SCAN's structures and magnetic orders in each method, but for weak moments and moves worth under 0.05 eV, and any change that r²SCAN found in a larger supercell is added in each. Unless it's noted otherwise, the r²SCAN and rev-vdW-DF2 values are VASP's, shifted by our DFT code's difference from it on single points in r²SCAN. The HSE06 value comes from the same code and supercells as its levels, with no dispersion forces. The rev-vdW-DF2 value comes from single points in VASP on r²SCAN's structures and spins, at each charge within 0.5 eV of the lowest in r²SCAN. HSE06's and rev-vdW-DF2's formation energies haven't been checked against measurements."], "members": [{"member": "InSb (F-43m)", "r²SCAN+rVV10": -0.2, "HSE06": -0.12, "rev-vdW-DF2": -0.27}, {"member": "GaAlSb2 (P-4m2)", "r²SCAN+rVV10": 0.86, "HSE06": 0.94, "rev-vdW-DF2": 0.72}, {"member": "Al2SbAs (P-4m2)", "r²SCAN+rVV10": 0.57, "HSE06": 0.69, "rev-vdW-DF2": 0.41}, {"member": "Al4Sb3As (P-43m)", "r²SCAN+rVV10": 0.86, "HSE06": 0.97, "rev-vdW-DF2": 0.69}, {"member": "Al8SbAs7 (F-43m)", "r²SCAN": 0.24, "HSE06": 0.33, "rev-vdW-DF2": 0.1}, {"member": "AlSb (F-43m)", "note": "The charge in mid-gap is +2 in r²SCAN+rVV10, +2 in HSE06, 0 in rev-vdW-DF2.", "r²SCAN+rVV10": 1.42, "HSE06": 1.57, "rev-vdW-DF2": 1.08}], "agreement": {"margin": 0.1, "all methods": {"on_each_member's_sign": {"agree": 5, "disagree": 0, "too_close_to_tell": 1}, "on_each_pair's_order": {"agree": 14, "disagree": 0, "too_close_to_tell": 1}}, "rev-vdW-DF2 against HSE06": {"on_each_member's_sign": {"agree": 5, "disagree": 0, "too_close_to_tell": 1}, "on_each_pair's_order": {"agree": 14, "disagree": 0, "too_close_to_tell": 1}, "mean_difference": -0.275, "mean_absolute_difference_as_percent_of_the_mean_size": 35.7, "mean_absolute_difference_in_changes_between_members_as_percent_of_their_mean_size": 18.2}, "r²SCAN+rVV10 against HSE06": {"on_each_member's_sign": {"agree": 5, "disagree": 0}, "on_each_pair's_order": {"agree": 9, "disagree": 0, "too_close_to_tell": 1}, "mean_difference": -0.108, "mean_absolute_difference_as_percent_of_the_mean_size": 12.6, "mean_absolute_difference_in_changes_between_members_as_percent_of_their_mean_size": 4.9}}}]}